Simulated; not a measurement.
{"formula": "Yb(CO3)(OH)", "space_group": "P2_12_12_1", "property": "band gap", "method": {"name": "HSE06, without phonons or spin–orbit coupling", "program": "dft", "known_error": "We have no test on such magnets, and in our tests on 44 magnetic insulators of 3d metals HSE06 missed the measured gap by 0.7 eV on average."}, "notes": ["The least direct gap is taken within one spin.", "Spin–orbit coupling, which is left out, splits a partly filled f shell, and may change this gap markedly.", "Coordinates of k are in the reciprocal axes of the conventional cell.", "The remaining notes are on the crystal's structure and ground state.", "r²SCAN binds trivalent Yb too weakly, by about 0.6 eV for each Yb atom beyond its usual error, and divalent YbCl₂ by 0.4, in our tests against measurement. It also puts Yb's filled 4f levels too high, which narrows the gap of a compound of divalent Yb or closes it.", "r²SCAN can choose the wrong magnetic order, or give one to a crystal that really has none."], "caution": "The crystal's structure or ground state is in some doubt; see the notes after the results.", "structure": {"cell": {"a": 4.74, "b": 6.899, "c": 8.535}, "sites": [["Yb", "4a", 0.0298, 0.1209, 0.3347], ["H", "4a", 0.1234, 0.2582, 0.0381], ["C", "4a", 0.0074, 0.046, 0.6656], ["O", "4a", -0.0044, 0.3015, 0.1195], ["O", "4a", 0.0393, 0.4439, 0.7127], ["O", "4a", 0.1919, 0.6178, 0.9176], ["O", "4a", 0.2364, 0.9293, 0.1207]], "relaxed_in": "r²SCAN", "starting_structure": "a guess, made by putting other elements into another crystal's structure, and relaxing or resizing it with learned potentials"}, "values": {"band_gap_eV": 4.48, "gap_type": "between opposite spins", "valence_top_at": "Γ", "conduction_bottom_at": "zone-boundary point k = (0.5, 0.5, 0)", "least_direct_gap_eV": 4.49, "least_direct_gap_at": "Γ", "band_gap_with_spin_orbit_eV": null}, "ground_state": {"method": "r²SCAN", "program": "dft", "energy_above_hull_meV_per_atom": 0, "band_gap_eV": 0.89, "band_gap_with_spin_orbit_eV": 0.72, "magnetic_order": "ferromagnetic", "kind_of_order_is_decided_in_this_method": false}, "notes_on_the_results": {"notes": ["The valence top is in the majority spin, and the conduction bottom in the other.", "HSE06 with spin–orbit coupling isn't set up here for magnets. The change that the coupling makes in r²SCAN would leave a gap of 4.31 eV, but what it does to this partly filled shell there needn't hold in HSE06.", "The remaining notes are on the crystal's structure and ground state.", "The magnetic order is undecided, since the lowest states are too close to rank with confidence.", "The gap depends on the order: in r²SCAN and on the same k-points, another state, with opposed spins and no net moment, has a gap that is 0.07 eV wider."]}, "run_times": {"this_property": ["HSE06 single point with band energies (28 atoms, 45 k-points, bands at 11 k-points, spin-polarised): 12 min on 16 vCPUs (AMD EPYC)."]}}